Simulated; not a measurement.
{"formula": "KPtGe2", "space_group": "Cmcm", "property": "plasma frequency and Fermi velocity", "method": {"name": "r²SCAN", "program": "The DFT code and BoltzTraP2 26.3.1", "known_error": "In our tests on 28 metals, its plasma frequencies missed the measured ones by 13% in the median and were mostly too high, most of all in the magnets Fe and FeSn, at 1.7 and 2.6 times the measured."}, "notes": ["BoltzTraP2 interpolated the bands from 1326 irreducible k-points. The sums over the Fermi surface are at 300 K, without spin–orbit coupling. The plasma frequency is Drude's, unscreened. All electrons are taken to have one mean free path λ, which isn't calculated. Correlations that make electrons heavier are left out."], "structure": {"cell": {"a": 4.073, "b": 12.62, "c": 7.268}, "sites": [["K", "4c", 0, 0.045, 0.25], ["Pt", "4c", 0, 0.7766, 0.25], ["Ge", "8f", 0, 0.3256, 0.0522]], "relaxed_in": "r²SCAN", "starting_structure": "a calculated one from the Alexandria database"}, "values": {"plasma_frequency_eV": 4.1, "rms_fermi_velocity_1e5_m_per_s": 6.74, "resistivity_times_mean_free_path_1e-16_ohm_m2": 20.8, "lowest_plasma_frequency_eV": 2.6, "highest_plasma_frequency_eV": 5.02, "resistivity_times_mean_free_path_along_best_axis_1e-16_ohm_m2": 14.2, "resistivity_times_mean_free_path_along_worst_axis_1e-16_ohm_m2": 36.8}, "ground_state": {"method": "r²SCAN", "program": "dft", "energy_above_hull_meV_per_atom": 16, "magnetic_order": "none"}, "notes_on_the_results": {"notes": ["The plasma frequency is 5.02 eV along a, 4.31 along c and 2.60 along b, with a root mean square of 4.10. On their own k-mesh, these sums have 0.33 states per eV and atom at the Fermi level.", "The resistivity times λ is 14.2 × 10⁻¹⁶ Ω m² along a, 21.6 along c and 36.8 along b, with a harmonic mean of 20.8."]}, "run_times": {"this_property": ["r²SCAN single point with band energies (8 atoms, 240 k-points, bands at 83 k-points): 35 s on 4 vCPUs (Intel Xeon).", "r²SCAN single point with band energies, 6 runs (8 atoms, 240 k-points): from 7 s (bands at 509 k-points) to 40 s (bands at 1,326 k-points) on 16 vCPUs, summing to 1.8 min.", "BoltzTraP2, band interpolation and Boltzmann transport, 4 runs (8 atoms, 5 bands): from 5 s (509 irreducible k-points) to 11 s (1,326 irreducible k-points) on 4 vCPUs, summing to 30 s.", "Together these used 33 vCPU-minutes."]}}